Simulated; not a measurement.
{"formula": "Ba2In2Bi2As", "space_group": "C2/m", "property": "Bader charges", "method": {"name": "r²SCAN+rVV10, with Bader's analysis of the density", "program": "our DFT code", "known_error": "In our tests on over 100 crystals, our DFT code's and VASP's mean charges of an element differed by 0.01 e in the median, and by about 0.3 e at most, in perchlorates, where our DFT code's match a calculation with all the electrons."}, "notes": ["A Bader charge is not an oxidation state: in a salt it's usually smaller, and in an alloy it also counts how the atoms share the space.", "Our own script averages the atoms' charges, and gives any maximum of the density on a bond between two like atoms of a non-metal or metalloid to those atoms.", "Electrons between the atoms, as in an electride, count as an atom's unless the density has a maximum there.", "The values leave out spin–orbit coupling."], "values": {"mean_charges_e": {"Ba": 1.25, "In": 0.15, "Bi": -0.7, "As": -1.41}, "mean_basin_volumes_Å3": {"Ba": 29.6, "In": 27.7, "Bi": 42.3, "As": 34.3}}, "structure": {"cell": {"a": 13.201, "b": 4.37, "c": 8.644, "beta": 110.48}, "sites": [["Ba", "4i", 0.4947, 0, 0.7285], ["In", "4i", 0.2158, 0, 0.1022], ["Bi", "4i", 0.2106, 0, 0.6151], ["As", "2a", 0, 0, 0]], "relaxed_in": "r²SCAN+rVV10", "starting_structure": "a calculated one from the Alexandria database"}, "ground_state": {"method": "r²SCAN+rVV10", "program": "our DFT code", "energy_above_hull_meV_per_atom": 75, "magnetic_order": "none"}, "run_times": {"this_property": ["Our DFT code, r²SCAN+rVV10 single point with Bader charges (7 atoms, 432 k-points): 18 s on 16 vCPUs (AMD EPYC)."]}}